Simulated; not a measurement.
{"formula": "Y6Rh5Ga", "space_group": "Immm", "property": "orbital make-up of the electronic states", "method": {"name": "r²SCAN, with Löwdin's projections of the states", "program": "our DFT code", "known_error": "In our tests on 61 crystals, our DFT code and VASP agreed within 0.05 eV on a centre and 1 point on a share nine times in ten, but another choice of orbitals often changes a share by 10 to 60% of itself, and typically moves a centre by 0.1 eV, or by 0.3 for an early metal's d and 0.7 for a metal's p."}, "notes": ["Our DFT code projects the states on free atoms' orbitals, made orthogonal by Löwdin's method, and our own script averages over energy, so counts and shares are approximate.", "A shell's centre is the mean energy of the middle 80% of its filled states, over all its element's atoms, and its marks are the means around their 10% and 90% points. Its count includes its share of the bonds, so a formally empty shell has one too.", "Energies are from the Fermi level, and states are counted down to −12 eV, or −17 for Y 4d, Ga 4s and Ga 4p. A shell may have gaps between its marks, so its centre is a mean and needn't be a level. Weight in a distant band can pull a mark far out, and the centre too.", "Densities of states are of both spins, and are converged to about 5%, except beside narrow peaks and in dips. Those at the Fermi level are averaged over about 0.1 eV, so beside a steep edge they take in its tail.", "The rest of the states lies in shells that aren't named, such as most elements' outer s, or in no orbital, as between the atoms. Most metals' empty p shells aren't projected on, so their neighbours' counts and shares take in part of that weight.", "The d shell of Y is wide enough to take in part of the neighbours' states, so its weight in the filled states and at the Fermi level can be too high."], "values": {"filled_shells": {"Y 4d": {"electrons_per_atom": 2.0, "centre_eV": -2.41, "lower_mark_eV": -3.9, "upper_mark_eV": -0.6}, "Rh 4d": {"electrons_per_atom": 8.4, "centre_eV": -2.4, "lower_mark_eV": -3.4, "upper_mark_eV": -1.4}, "Ga 4s": {"electrons_per_atom": 1.2, "centre_eV": -6.54, "lower_mark_eV": -7.2, "upper_mark_eV": -2.5}, "Ga 4p": {"electrons_per_atom": 2.3, "centre_eV": -2.25, "lower_mark_eV": -3.9, "upper_mark_eV": -0.5}}, "states_at_the_fermi_level_per_eV_per_atom": 0.49, "mean_states_per_eV_per_atom_in_ranges_from_the_fermi_level": {"−1.5 to 0 eV": 0.52, "−0.3 to 0 eV": 0.51, "0 to 0.3 eV": 0.51, "0 to 1.5 eV": 0.65}, "shares_at_the_fermi_level_percent": {"Y 4d": 37, "Rh 4d": 34, "Ga 4p": 9, "Ga 4s": 1, "the rest": 19}, "states_at_the_fermi_level_per_eV_per_atom_of_its_element": {"Y 4d": 0.36, "Rh 4d": 0.4, "Ga 4s": 0.052, "Ga 4p": 0.52}}, "structure": {"cell": {"a": 4.853, "b": 6.917, "c": 14.61}, "sites": [["Y", "4g", 0, 0.2418, 0], ["Y", "8l", 0, 0.2536, 0.3307], ["Rh", "2b", 0, 0.5, 0.5], ["Rh", "4i", 0, 0, 0.1676], ["Rh", "4j", 0.5, 0, 0.3349], ["Ga", "2c", 0.5, 0.5, 0]], "relaxed_in": "r²SCAN", "starting_structure": "a calculated one from the Alexandria database"}, "ground_state": {"method": "r²SCAN", "program": "our DFT code", "energy_above_hull_meV_per_atom": 42, "magnetic_order": "none"}, "notes_on_the_results": {"notes": ["Within 1.5 eV of the Fermi level the density of states, per eV and atom and averaged over about 0.1 eV, is highest (0.86) at +1.40 eV. Within 1.5 eV of the Fermi level it is lowest (0.38) at −0.70 eV."]}, "run_times": {"this_property": ["Our DFT code, r²SCAN single point with density of states (12 atoms, 8×8×8 k-mesh, 14×14×14 k-mesh for the density of states): 56 s on 16 vCPUs (AMD EPYC)."]}}